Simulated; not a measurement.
{"formula": "Ca2Zn15Al2", "space_group": "R-3m", "property": "orbital make-up of the electronic states", "method": {"name": "r²SCAN, with Löwdin's projections of the states", "program": "our DFT code", "known_error": "In our tests on 61 crystals, our DFT code and VASP agreed within 0.05 eV on a centre and 1 point on a share nine times in ten, but another choice of orbitals often changes a share by 10 to 60% of itself, and typically moves a centre by 0.1 eV, or by 0.3 for an early metal's d and 0.7 for a metal's p."}, "notes": ["Our DFT code projects the states on free atoms' orbitals, made orthogonal by Löwdin's method, and our own script averages over energy, so counts and shares are approximate.", "A shell's centre is the mean energy of the middle 80% of its filled states, over all its element's atoms, and its marks are the means around their 10% and 90% points. Its count includes its share of the bonds, so a formally empty shell has one too.", "In our tests against measurement (in arXiv:1505.05245 and arXiv:2007.11150), r²SCAN put the d states of Zn and Cd 1.6 to 3.2 eV too high.", "Energies are from the Fermi level, and states are counted down to −17 eV. A shell may have gaps between its marks, so its centre is a mean and needn't be a level. Weight in a distant band can pull a mark far out, and the centre too.", "Densities of states are of both spins, and are converged to about 5%, except beside narrow peaks and in dips. Those at the Fermi level are averaged over about 0.1 eV, so beside a steep edge they take in its tail.", "The empty d shell of Ca is projected on for the shares, and not for the counts.", "The d shell of Ca is wide enough to take in part of the neighbours' states, so its weight at the Fermi level can be too high."], "caution": "Some of these results are doubtful; see the notes after them.", "values": {"filled_shells": {"Zn 3d": {"electrons_per_atom": 10.0, "centre_eV": -7.83, "lower_mark_eV": -8.5, "upper_mark_eV": -7.3}, "Al 3p": {"electrons_per_atom": 3.4, "centre_eV": -3.79, "lower_mark_eV": -8.6, "upper_mark_eV": -0.8}}, "states_at_the_fermi_level_per_eV_per_atom": 0.22, "mean_states_per_eV_per_atom_in_ranges_from_the_fermi_level": {"−1.5 to 0 eV": 0.3, "−0.3 to 0 eV": 0.24, "0 to 0.3 eV": 0.19, "0 to 1.5 eV": 0.23}, "shares_at_the_fermi_level_percent": {"Ca 3d": 21, "Al 3p": 12, "Zn 3d": 2, "the rest": 65}, "states_at_the_fermi_level_per_eV_per_atom_of_its_element": {"Ca 3d": 0.45, "Zn 3d": 0.006, "Al 3p": 0.24}}, "structure": {"cell": {"a": 8.963, "c": 13.074}, "sites": [["Ca", "6c", 0, 0, 0.3393], ["Zn", "9d", 0.5, 0, 0.5], ["Zn", "18f", 0.2979, 0, 0], ["Zn", "18h", 0.1633, 0.8367, 0.4878], ["Al", "6c", 0, 0, 0.0995]], "relaxed_in": "r²SCAN", "starting_structure": "a calculated one from the Alexandria database"}, "ground_state": {"method": "r²SCAN", "program": "our DFT code", "energy_above_hull_meV_per_atom": 18, "magnetic_order": "none"}, "notes_on_the_results": {"notes": ["Within 1.5 eV of the Fermi level the density of states, per eV and atom and averaged over about 0.1 eV, is highest (0.37) at −1.05 eV. Within 1.5 eV of the Fermi level it is lowest (0.17) at +0.65 eV.", "The rest of the states lies in shells that aren't named, such as most elements' outer s, or in no orbital, as between the atoms. At the Fermi level it is so large that the named shells are a poor description. Most metals' empty p shells aren't projected on, so their neighbours' counts and shares take in part of that weight."]}, "run_times": {"this_property": ["Our DFT code, r²SCAN single point with density of states, 2 runs (19 atoms, 6×6×6 k-mesh, 10×10×10 k-mesh for the density of states): 36 to 39 s each on 16 vCPUs (AMD EPYC).", "Of these, the runs added for the analysis of the shells (methods run: r²SCAN) used 10 vCPU-minutes.", "Of these, the runs added for the analysis of the Fermi level (methods run: r²SCAN) used 9.6 vCPU-minutes.", "A calculation may also rest on runs that weren't added for it."]}}